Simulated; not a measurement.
{"material": "amorphous SiO₂/largely crystalline HfO₂ with an oxide layer of 75% Be and 25% Ca", "family": "dipole layers between amorphous silica and largely crystalline hafnia", "design": {"dopant": "Be", "codopant": "Ca", "share": 25}, "added_cations_1e14_per_cm2": {"Be": 5.44, "Ca": 1.81}, "method": "Learned potentials made this structure. NEP89 quenched the two films, and PET-MAD relaxed them, and then, with every mass set to 25 u, melted the middle of the stack at 5000 K, held it at 3200 K for 4.5 ps, cooled it to 1400 K in 9 ps and then to 100 K, and relaxed it. r²SCAN at 500 eV (PAW, Γ point, dipole correction) then relaxed it for up to 12 steps, towards 0.12 eV/Å. Atoms tagged 0 stayed where the potentials put them, and those tagged 2 moved as one body. The undoped stacks' and crystalline oxides' values were calculated beforehand in the DFT code, with the same PAW files. A threshold shift is the vacuum step of a blank, which is the same stack with a layer of HfO₂, less this stack's.", "check_against_measurements": "This method missed its check: for six elements, differences between mean shifts were 0.32 V off, where 0.25 was allowed and predicting no change gives 0.44. That supports a large change's direction, and not its size. The other quantities are unchecked. No measured shift was compared for Be. No measured shift was compared for Ca.", "limits": "There is no silicon channel, gate metal or fixed charge, and the layer was put at the interface by hand. The potentials have no explicit long-range electrostatics. PET-MAD's energies favour large dipoles more than r²SCAN's do, so it probably exaggerates differences between layers. The slab's free faces can set its gap. The melt's height is fixed by an assumed volume for each oxide, which the added thickness mostly repeats.", "note": "This is one small glass. Its step scatters from glass to glass by 0.6 to 1.2 V, depending on the layer, so only the mean of many is a prediction. A state's shares are as the DFT code divides it among the atoms, and another division would give other shares.", "zero_of_the_shifts": "The blank only adds HfO₂ to HfO₂, which should shift nothing, yet its vacuum step lies 0.26 ± 0.05 V from that of the stack with no layer, for an unknown cause. So the zero of these shifts is unsure by about that much, and those from the blank were mostly more negative than the measured ones. This layer's mean shift is negative from the blank and positive from the stack with no layer, so the calculation doesn't show which way it moves a threshold.", "threshold_shift_of_all_cells_V": {"mean": -0.222, "standard_error": 0.069, "cells": 128, "mean_from_the_stack_with_no_layer": 0.042}, "r2SCAN": {"vacuum_step_hafnia_less_silica_eV": -1.996, "slab_gap_eV": 3.965, "highest_filled_state_shares": {"O": 0.95, "Si": 0.04, "Hf": 0.0, "Be": 0.0, "Ca": 0.0}, "lowest_empty_state_shares": {"O": 0.4, "Si": 0.0, "Hf": 0.6, "Be": 0.0, "Ca": 0.0}, "threshold_shift_V": 0.101, "largest_force_left_eV_per_angstrom": 0.118, "dopants": {"Be": {"effective_coordination_number": 3.27, "oxygen_bond_angstrom": 1.585, "share_of_its_oxygens_on_Si": 0.37, "share_of_its_oxygens_on_Hf": 0.68}, "Ca": {"effective_coordination_number": 4.39, "oxygen_bond_angstrom": 2.348, "share_of_its_oxygens_on_Si": 0.44, "share_of_its_oxygens_on_Hf": 0.56}}, "Si_O_Si_bridges": 42, "oxygens_on_one_Si": 13, "O_O_bonds": 0}, "structure_from_the_learned_potentials": {"cell_angstrom": [10.5, 10.5, 28.0], "elements": "O O O O Si Si O Si Si Si Si O O Si O O O O Si O O O Si O O O Si Si O Si Si Si Si O O O O Si O O O Si O Si O O O O Si O O O O O O Si Si O Si O O O O O Si O O O O Si O O Hf O O O O O O O O O O O O O O Hf O Hf O Hf O O Hf O O O O O Hf Hf O Hf O O O O O Hf O Hf Hf Hf O Hf O Hf O Hf O O O O O O Hf Hf Hf O Hf O O O Hf Hf Hf O O O O Hf Hf O Be Ca Ca O O Be Be O O O O Be Be O O Be", "tags": "1110011010111111010010010010010001010111011110111000001101001110101001011121111211222112221122121211212122222221122212121212111222121121211211121111111111111111", "positions_angstrom": [[1.564, 2.94, 10.77], [10.326, 1.919, 16.456], [9.153, 9.966, 11.826], [1.158, 9.436, 7.436], [10.282, 9.322, 8.242], [8.626, 3.737, 12.267], [2.466, 6.506, 13.153], [3.871, 9.848, 6.75], [1.034, 1.395, 11.005], [7.702, 5.45, 6.702], [3.643, 0.292, 9.61], [3.828, 6.945, 10.848], [1.63, 5.325, 11.276], [9.062, 1.31, 15.617], [1.292, 7.92, 11.143], [9.984, 1.452, 10.489], [6.388, 6.367, 6.503], [1.057, 0.766, 12.548], [8.786, 3.986, 9.095], [4.925, 8.612, 6.58], [10.339, 4.453, 9.313], [4.45, 1.598, 9.072], [5.206, 7.167, 7.263], [0.124, 8.739, 13.125], [5.641, 7.363, 8.828], [8.546, 9.056, 5.662], [4.507, 5.341, 14.716], [4.771, 2.083, 7.559], [7.656, 3.997, 5.967], [1.277, 4.366, 9.996], [1.164, 9.407, 5.824], [3.706, 4.853, 8.159], [9.131, 0.048, 6.065], [4.804, 4.981, 9.39], [3.899, 6.18, 7.223], [8.281, 3.814, 10.623], [9.299, 10.493, 7.695], [8.686, 0.946, 11.414], [6.702, 8.786, 11.237], [7.486, 4.519, 13.071], [9.624, 7.906, 7.782], [10.246, 8.672, 11.337], [3.74, 4.163, 13.881], [6.024, 10.219, 11.526], [4.597, 10.209, 10.759], [0.422, 7.996, 5.416], [2.155, 0.57, 10.18], [6.51, 6.314, 11.089], [5.195, 6.419, 10.09], [3.931, 3.467, 7.327], [6.352, 2.299, 7.426], [4.395, 0.877, 6.515], [0.125, 0.099, 5.359], [2.744, 9.601, 5.566], [8.785, 4.687, 17.027], [0.443, 10.248, 13.719], [9.46, 7.758, 6.146], [9.102, 7.472, 11.16], [7.792, 2.586, 6.773], [8.871, 6.288, 5.926], [8.596, 2.121, 12.544], [7.11, 0.804, 10.941], [1.909, 2.901, 14.842], [8.246, 1.367, 5.783], [7.556, 7.507, 11.647], [8.867, 2.793, 7.984], [2.717, 0.817, 17.14], [2.251, 5.004, 8.857], [7.91, 5.144, 8.307], [2.361, 6.813, 11.58], [3.472, 9.816, 8.338], [10.407, 9.354, 9.821], [1.795, 2.662, 16.885], [5.821, 4.807, 15.636], [1.445, 9.541, 22.638], [3.468, 6.114, 15.693], [0.797, 5.732, 14.932], [7.76, 2.252, 15.419], [3.023, 6.095, 18.84], [6.687, 6.043, 22.641], [3.08, 9.444, 18.957], [5.31, 6.293, 13.7], [1.759, 7.79, 20.822], [9.503, 9.546, 22.589], [9.499, 6.05, 22.596], [8.593, 0.291, 16.834], [9.603, 0.426, 14.385], [5.54, 0.793, 22.21], [4.29, 4.3, 20.628], [8.132, 6.046, 21.119], [3.85, 3.392, 16.678], [4.227, 4.404, 18.458], [4.29, 0.793, 20.624], [7.015, 4.295, 20.826], [5.945, 2.818, 16.041], [7.014, 0.794, 20.825], [0.298, 6.154, 18.952], [4.246, 6.053, 22.587], [3.754, 8.634, 16.613], [10.136, 4.244, 12.752], [5.544, 4.294, 22.213], [4.221, 0.658, 18.529], [7.014, 7.795, 20.828], [7.146, 5.827, 17.419], [1.763, 0.793, 20.821], [9.542, 0.794, 20.635], [9.501, 2.544, 22.59], [6.688, 9.545, 22.641], [1.76, 4.297, 20.816], [2.878, 9.542, 21.105], [4.246, 9.546, 22.578], [9.748, 0.851, 18.497], [1.966, 9.389, 16.837], [0.297, 0.792, 22.216], [9.541, 4.297, 20.636], [5.539, 7.794, 22.214], [6.121, 7.581, 16.822], [0.298, 4.293, 22.217], [5.479, 6.038, 18.639], [0.295, 7.792, 22.22], [8.65, 7.772, 16.802], [1.444, 6.039, 22.64], [8.403, 9.494, 18.98], [1.444, 2.546, 22.633], [5.948, 1.497, 17.727], [8.248, 6.249, 19.024], [7.116, 9.367, 17.17], [2.88, 6.044, 21.108], [8.13, 9.545, 21.118], [4.247, 2.545, 22.578], [10.008, 4.314, 18.518], [6.688, 2.544, 22.637], [6.281, 3.859, 17.961], [1.423, 9.916, 14.993], [8.132, 2.544, 21.116], [9.762, 7.844, 18.501], [2.879, 2.546, 21.103], [0.501, 2.445, 18.712], [8.324, 2.424, 18.959], [9.542, 7.791, 20.635], [1.382, 4.541, 17.487], [1.481, 4.64, 13.49], [4.5, 7.831, 18.349], [4.289, 7.793, 20.625], [1.927, 6.388, 15.777], [9.545, 7.142, 14.549], [5.048, 8.296, 14.709], [0.37, 9.627, 18.169], [5.653, 10.301, 13.095], [5.618, 0.505, 14.426], [6.91, 2.521, 18.422], [3.374, 2.557, 19.017], [1.368, 7.336, 16.958], [6.182, 10.111, 15.581], [4.776, 1.821, 14.755], [1.598, 6.075, 18.076], [3.491, 2.819, 14.64], [5.631, 9.52, 18.565], [7.626, 7.176, 13.248], [6.725, 5.831, 13.176]]}, "structure_after_r2SCAN": {"cell_angstrom": [10.5, 10.5, 28.0], "elements": "O O O O Si Si O Si Si Si Si O O Si O O O O Si O O O Si O O O Si Si O Si Si Si Si O O O O Si O O O Si O Si O O O O Si O O O O O O Si Si O Si O O O O O Si O O O O Si O O Hf O O O O O O O O O O O O O O Hf O Hf O Hf O O Hf O O O O O Hf Hf O Hf O O O O O Hf O Hf Hf Hf O Hf O Hf O Hf O O O O O O Hf Hf Hf O Hf O O O Hf Hf Hf O O O O Hf Hf O Be Ca Ca O O Be Be O O O O Be Be O O Be", "tags": "1110011010111111010010010010010001010111011110111000001101001110101001011121111211222112221122121211212122222221122212121212111222121121211211121111111111111111", "positions_angstrom": [[1.523, 2.975, 10.766], [10.236, 2.013, 16.216], [9.096, 9.988, 11.735], [1.158, 9.436, 7.436], [10.282, 9.322, 8.242], [8.548, 3.741, 12.212], [2.45, 6.586, 13.131], [3.871, 9.848, 6.75], [0.98, 1.426, 10.903], [7.702, 5.45, 6.702], [3.607, 0.314, 9.579], [3.816, 6.957, 10.816], [1.628, 5.357, 11.257], [8.987, 1.388, 15.367], [1.276, 7.926, 11.074], [9.931, 1.497, 10.393], [6.388, 6.367, 6.503], [1.005, 0.765, 12.414], [8.786, 3.986, 9.095], [4.925, 8.612, 6.58], [10.321, 4.484, 9.325], [4.45, 1.598, 9.072], [5.206, 7.167, 7.263], [0.065, 8.738, 13.014], [5.641, 7.363, 8.828], [8.546, 9.056, 5.662], [4.429, 5.425, 14.519], [4.771, 2.083, 7.559], [7.656, 3.997, 5.967], [1.263, 4.394, 9.983], [1.164, 9.407, 5.824], [3.706, 4.853, 8.159], [9.131, 0.048, 6.065], [4.799, 4.974, 9.389], [3.899, 6.18, 7.223], [8.212, 3.816, 10.582], [9.299, 10.493, 7.695], [8.636, 0.963, 11.298], [6.686, 8.794, 11.04], [7.429, 4.566, 13.005], [9.624, 7.906, 7.782], [10.227, 8.674, 11.275], [3.671, 4.232, 13.708], [6.021, 10.226, 11.362], [4.534, 10.201, 10.729], [0.422, 7.996, 5.416], [2.109, 0.634, 10.072], [6.49, 6.309, 11.078], [5.175, 6.418, 10.071], [3.931, 3.467, 7.327], [6.352, 2.299, 7.426], [4.395, 0.877, 6.515], [0.125, 0.099, 5.359], [2.744, 9.601, 5.566], [8.714, 4.799, 16.734], [0.363, 10.266, 13.558], [9.46, 7.758, 6.146], [9.088, 7.474, 11.068], [7.792, 2.586, 6.773], [8.871, 6.288, 5.926], [8.496, 2.117, 12.448], [7.083, 0.816, 10.756], [1.843, 2.924, 14.632], [8.246, 1.367, 5.783], [7.544, 7.551, 11.543], [8.867, 2.793, 7.984], [2.668, 0.876, 16.854], [2.251, 5.004, 8.857], [7.91, 5.144, 8.307], [2.352, 6.854, 11.556], [3.472, 9.816, 8.338], [10.429, 9.404, 9.808], [1.718, 2.686, 16.666], [5.768, 4.898, 15.415], [1.341, 9.644, 22.315], [3.427, 6.096, 15.618], [0.746, 5.717, 14.783], [7.717, 2.344, 15.132], [2.912, 6.226, 18.564], [6.583, 6.146, 22.318], [2.992, 9.533, 18.64], [5.221, 6.37, 13.497], [1.655, 7.894, 20.498], [9.398, 9.649, 22.266], [9.395, 6.153, 22.273], [8.496, 0.393, 16.581], [9.526, 0.437, 14.202], [5.436, 0.896, 21.887], [4.186, 4.404, 20.305], [8.028, 6.15, 20.796], [3.789, 3.387, 16.316], [4.072, 4.518, 18.084], [4.185, 0.896, 20.3], [6.911, 4.398, 20.502], [5.911, 2.89, 15.75], [6.91, 0.898, 20.502], [0.188, 6.214, 18.659], [4.141, 6.156, 22.263], [3.674, 8.685, 16.3], [10.062, 4.229, 12.657], [5.439, 4.398, 21.89], [4.172, 0.748, 18.218], [6.909, 7.898, 20.505], [7.027, 5.891, 17.121], [1.658, 0.896, 20.498], [9.438, 0.898, 20.312], [9.397, 2.648, 22.267], [6.584, 9.648, 22.318], [1.656, 4.4, 20.492], [2.773, 9.646, 20.782], [4.142, 9.649, 22.255], [9.666, 0.928, 18.208], [1.902, 9.448, 16.614], [0.193, 0.896, 21.893], [9.437, 4.4, 20.313], [5.435, 7.897, 21.891], [6.057, 7.666, 16.551], [0.194, 4.397, 21.894], [5.356, 6.106, 18.328], [0.191, 7.895, 21.896], [8.597, 7.89, 16.497], [1.34, 6.143, 22.316], [8.313, 9.58, 18.685], [1.34, 2.65, 22.309], [5.902, 1.577, 17.455], [8.123, 6.376, 18.712], [7.047, 9.448, 16.921], [2.776, 6.148, 20.785], [8.025, 9.648, 20.794], [4.143, 2.649, 22.254], [9.929, 4.369, 18.216], [6.584, 2.648, 22.314], [6.158, 3.94, 17.692], [1.364, 9.989, 14.803], [8.028, 2.648, 20.793], [9.683, 7.916, 18.195], [2.775, 2.649, 20.78], [0.432, 2.508, 18.457], [8.249, 2.552, 18.642], [9.438, 7.895, 20.312], [1.382, 4.598, 17.27], [1.433, 4.616, 13.364], [4.415, 7.907, 18.036], [4.185, 7.896, 20.302], [1.888, 6.449, 15.543], [9.473, 7.084, 14.405], [5.043, 8.408, 14.428], [0.282, 9.713, 17.912], [5.726, 10.294, 12.94], [5.583, 0.588, 14.206], [6.824, 2.629, 18.131], [3.267, 2.663, 18.675], [1.274, 7.405, 16.699], [6.089, 10.229, 15.391], [4.756, 1.896, 14.469], [1.497, 6.15, 17.812], [3.46, 2.926, 14.568], [5.535, 9.599, 18.289], [7.555, 7.25, 13.142], [6.631, 5.88, 12.939]]}, "run_times": ["melt and quench of 2 cells with the learned potential PET-MAD, 64 runs (160 atoms): 3,147 to 11,234 s each on 4 vCPUs (AMD EPYC, Intel Xeon).", "r²SCAN relaxation, 128 runs (160 atoms): 100 to 1,109 s each on 16 vCPUs (AMD EPYC, Intel Xeon).", "HSE06 single point, 4 runs (160 atoms): 388 to 697 s each on 16 vCPUs (AMD EPYC, Intel Xeon)."]}